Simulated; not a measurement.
{"material": "amorphous Ge₄₉Sb₁₂Se₃₉", "nominal_atomic_percent": {"Ge": 49.0, "Sb": 12.0, "Se": 39.0}, "how_its_cells_were_made": "A learned potential (a NEP) cooled 6 melts of about 100 atoms (starting temperature 1200 K) at 0.7 K/ps, under 0.3 GPa, and another, PET-MAD, annealed them. VASP, in r²SCAN+rVV10 without spin, then relaxed each glass's atoms and volume at 0 K. The melts were cooled under a load, which was chosen to bring six trial glasses near their measured densities. So fast a quench leaves more disorder than a real glass has, and the composition may really crystallise or unmix.", "cell": "Number 3 of 6. One cell's values scatter about the glass's.", "atoms_in_the_cell": {"Ge": 49, "Sb": 12, "Se": 39}, "structure": {"method": "A learned potential's quench, last relaxed in r²SCAN+rVV10 by our DFT code.", "cubic_cell_side_angstrom": 13.831, "positions_angstrom": {"Ge": [[12.75, 4.14, 0.64], [5.75, 12.32, 12.89], [2.87, 10.66, 3.53], [10.8, 2.95, 13.58], [7.73, 10.21, 7.63], [4.44, 12.34, 4.64], [10.35, 6.42, 12.03], [0.04, 4.17, 7.81], [0.39, 13.44, 11.03], [5.51, 2.33, 5.31], [5.73, 10.7, 9.18], [1.35, 8.8, 0.35], [6.47, 6.5, 1.14], [2.94, 6.92, 7.98], [7.87, 4.21, 8.25], [8.4, 6.94, 4.27], [2.84, 2.27, 0.91], [6.3, 2.01, 2.24], [3.14, 7.84, 10.3], [5.17, 9.02, 10.88], [3.92, 4.63, 8.15], [7.6, 4.26, 1.06], [6.63, 11.48, 5.62], [11.85, 12.38, 9.06], [9.98, 8.84, 3.0], [3.58, 11.84, 8.86], [8.87, 12.17, 10.8], [12.0, 8.08, 1.54], [1.91, 3.74, 9.35], [0.65, 12.33, 6.29], [8.61, 8.13, 12.27], [0.12, 8.67, 4.97], [12.53, 9.4, 11.55], [10.26, 12.17, 4.81], [9.53, 13.59, 12.92], [3.66, 0.27, 7.86], [6.88, 7.24, 10.8], [11.94, 1.06, 2.43], [7.62, 12.6, 2.52], [1.68, 4.6, 11.69], [3.55, 6.13, 12.06], [10.42, 10.32, 6.62], [11.38, 4.6, 8.11], [6.02, 0.92, 13.66], [12.29, 6.36, 13.55], [13.42, 13.44, 1.09], [13.58, 1.13, 12.88], [0.94, 3.17, 13.49], [8.23, 6.61, 8.81]], "Sb": [[2.65, 12.08, 11.37], [10.86, 6.92, 9.34], [1.63, 0.62, 2.6], [1.46, 9.49, 11.47], [4.21, 8.81, 6.46], [4.93, 9.61, 13.62], [1.16, 3.33, 3.96], [7.77, 8.8, 0.81], [9.57, 3.41, 4.72], [2.61, 11.13, 0.93], [3.82, 6.96, 0.72], [5.75, 3.15, 9.56]], "Se": [[12.61, 10.54, 7.78], [2.56, 1.45, 9.65], [10.32, 11.27, 2.58], [0.1, 2.43, 6.14], [0.66, 6.41, 7.08], [10.94, 5.31, 5.84], [4.35, 3.57, 2.19], [7.28, 4.18, 5.86], [13.38, 0.34, 8.89], [9.05, 4.39, 12.67], [12.78, 9.98, 0.21], [3.08, 8.34, 4.19], [7.96, 11.77, 13.77], [11.39, 8.62, 5.13], [2.81, 0.15, 5.61], [9.74, 1.53, 1.44], [11.71, 0.29, 4.74], [12.19, 11.91, 11.41], [9.62, 12.87, 8.54], [5.76, 5.19, 11.61], [0.51, 11.13, 4.06], [11.62, 1.87, 11.65], [2.16, 10.5, 7.46], [7.85, 1.45, 12.16], [6.14, 6.65, 3.51], [0.08, 7.4, 2.84], [9.13, 9.73, 10.46], [6.46, 12.68, 10.42], [6.71, 10.41, 3.45], [8.12, 13.39, 5.21], [5.09, 13.46, 2.58], [12.49, 3.53, 2.97], [9.81, 2.84, 8.57], [5.88, 1.15, 7.58], [3.95, 1.75, 12.7], [7.15, 7.86, 7.01], [3.73, 3.96, 5.87], [13.74, 6.28, 11.55], [9.39, 5.12, 2.63]]}}, "density": {"method": "The volume that VASP's r²SCAN+rVV10 gave after the learned potential's quench.", "known_error": "It was about 4% under the measured density in 32 chalcogenide glasses and films.", "g_per_cm3": 5.08}, "thermal_conductivity": {"method": "Calculated by the harmonic theory of Allen and Feldman, in r²SCAN+rVV10 without spin, by our plane-wave PAW DFT code. That relaxed the cell's atoms again at its volume, to 0.003 eV/Å, and found its force constants by perturbation theory, at 300 eV and Γ. They were interpolated to 4×4×4 wavevectors. The long-ranged forces of the Born charges are left out in this cell, where the filled and empty levels at that k-point, which may be a defect's, lie within 0.5 eV, and the levels there are smeared by 0.05 eV. A mode's diffusivity sums its couplings to the others by the heat flux, and we gave that sum's delta function a Gaussian's standard deviation of 0.41 meV, which is four spacings of the lower half of the modes. The modes have Bose–Einstein statistics, and the structure is frozen at every temperature. Anharmonicity, the long free paths of sound waves, any electrons' heat and a film's interfaces are left out.", "known_error": "It usually reads low, and it failed its check on changes. For about 35 chalcogenide glasses and films at room temperature, it gave a median of about 0.75 of the measured value, and 0.6 to 1.15 for eight in ten. Most bulk selenides read about 0.7, as did Ge₂Sb₂Te₅, the best-measured film, while one laboratory's films and two Te-rich glasses mostly read high. It followed the changes among bulk Ge–Ga–Se glasses, but among like tellurides it did worse than assuming none. Other temperatures are unchecked, and many such glasses soften or crystallise below 600 K.", "at_300_k_w_per_m_k": 0.208, "along_x_y_and_z_at_300_k_w_per_m_k": [0.226, 0.191, 0.207], "by_temperature_w_per_m_k": {"100 K": 0.186, "150 K": 0.199, "200 K": 0.204, "250 K": 0.207, "300 K": 0.208, "400 K": 0.21, "500 K": 0.21, "600 K": 0.211}}, "run_times": ["r²SCAN+rVV10 relaxation, perturbation theory and Allen–Feldman sums in our DFT code (100 atoms): 897 s on 16 vCPUs (AMD EPYC)."]}